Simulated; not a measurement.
{"formula": "SiN2", "space_group": "Pa-3", "property": "surface energy and band edges", "of": {"face": "(2 0 1)", "termination": "N, with N at 0.23 Å and 2 Si at 0.42 Å beneath it as cut"}, "method": {"name": "r²SCAN on a slab, with HSE06 for the band edges that are marked so", "program": "dft", "known_error": "In our tests on ten faces, ionisation energies were on average 0.4 eV off in HSE06 and 0.8 in r²SCAN, and up to 1.1 and 1.7 too low (MgO), and seven faces' affinities 0.3 and 0.4 eV off on average, and up to 0.9 and 1.2; the surface energy is untested."}, "notes": ["The band edges are the crystal's own, and leave out the face's states in the gap.", "The cut parts a slightly buckled plane of atoms, and a face that ends in the whole plane can have very different values.", "The cut breaks 22.7 Si–N (1.89 Å) and 4.5 N–N (1.47 Å) bonds per nm², for the two new faces together.", "The slab is bare and stoichiometric. A learned potential (PET-OMat) chose its cut and starting positions, from which r²SCAN relaxed it, with its middle held. A reconstruction may have been missed.", "The remaining notes are on the crystal's structure and ground state.", "The gap in r²SCAN is typically 20 to 30% too narrow, by our tests."], "caution": "Some of these results are doubtful; see the notes after them.", "values": {"surface_energy_J_per_m2": 3.45, "ionisation_energy_eV": 6.92, "electron_affinity_eV": 1.17, "ionisation_energy_hse06_eV": 7.39, "electron_affinity_hse06_eV": 0.66, "gap_at_face_eV": 1.64, "filled_surface_states_above_valence_top_eV": 0.9, "empty_surface_states_below_conduction_bottom_eV": 3.22, "tensile_surface_stress_averaged_over_directions_N_per_m": 3.1, "outer_atoms_move_out_from_slab_middle_A": {"N": -0.01}}, "structure": {"cell": {"a": 4.44}, "sites": [["Si", "4a", 0, 0, 0], ["N", "8c", 0.4043, 0.4043, 0.4043]], "relaxed_in": "r²SCAN", "starting_structure": "a calculated one from the Open Quantum Materials Database", "slab": {"atoms": 108, "thickness_A": 17.9, "surface_cell": {"a": 4.44, "b": 9.93, "gamma": 90.0}}}, "ground_state": {"method": "r²SCAN", "program": "dft", "energy_above_hull_meV_per_atom": 375, "magnetic_order": "none"}, "notes_on_the_results": {"notes": ["The face's states suggest that broken Si–N and N–N bonds are left dangling, and a face that rebonds can have a far lower energy and other band edges."]}, "run_times": {"this_property": ["The learned potential PET-OMat, first guess at the structure, which DFT may not use (12 atoms): 16 s on 4 vCPUs (AMD EPYC).", "The learned potential PET-OMat, screening and relaxations of candidate slabs, 3 runs (at most 128 atoms): from 56 s (1 face) to 5.0 min (9 faces) on 16 vCPUs, summing to 7.0 min.", "r²SCAN relaxation in a fixed cell, 6 runs (cell with vacuum): from 13 s (36 atoms, 16 k-points, 5 steps) to 80 s (108 atoms, 8 k-points, 10 steps) on 16 vCPUs, summing to 4.4 min.", "r²SCAN single point, 5 runs: from 7 s (12 atoms, 150 k-points) to 24 s (36 atoms, 25 k-points, cell with vacuum) on 4 vCPUs (AMD EPYC), summing to 62 s.", "r²SCAN single point, 8 runs (cell with vacuum): from 11 s (72 atoms, 6 k-points) to 59 s (108 atoms, 15 k-points) on 16 vCPUs (AMD EPYC), summing to 4.2 min.", "r²SCAN single point with band energies, 3 runs (cell with vacuum): from 58 s (60 atoms, 25 k-points, bands at 39 k-points) to 2.1 min (108 atoms, 15 k-points, bands at 26 k-points) on 16 vCPUs (AMD EPYC), summing to 4.7 min.", "r²SCAN single point with band energies, 2 runs (12 atoms, bands at 1 k-point): 5 s (54 k-points) and 5 s (5×5×5 k-mesh) on 4 vCPUs (AMD EPYC).", "HSE06 single point with band energies (12 atoms, 54 k-points, bands at 4 k-points): 5 s on 16 vCPUs (AMD EPYC).", "HSE06 single point, 3 runs (cell with vacuum): from 67 s (36 atoms, 9 k-points) to 10 min (72 atoms, 6 k-points) on 16 vCPUs (AMD EPYC), summing to 20 min.", "Together these used 11 vCPU-hours.", "These runs were for 3 cuts of its faces together."]}}